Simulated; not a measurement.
{"formula": "Ac2SiI2", "space_group": "R-3m", "property": "one free layer's structure and bands, and the energy to peel it off the crystal", "method": {"name": "r²SCAN+rVV10, with HSE06 for the gap that is marked so", "program": "dft", "known_error": "In our tests its exfoliation energies lay within the wide scatter of measurements for three crystals and 35% under the one measurement for a fourth, the gaps of 11 monolayers were on average a fifth narrower than tunnelling spectra give on a substrate (which itself narrows them), and the ionisation energies of three dichalcogenides were within 0.15 eV of the usual values on a substrate, so that with the narrow gaps their affinities came out 0.4 to 0.6 eV too large, while wide-gap BN's ionisation energy was 1.5 eV too small. Those tests were all without HSE06."}, "notes": ["The layer's other figures leave out spin–orbit coupling.", "The shortest contact between the crystal's layers is I–I.", "The layer was relaxed with about 14 Å of vacuum between its images, keeping its symmetry, and wasn't tested for distortions or unstable vibrations. Its cell is converged to about 0.3% by its stress, with any steps made between relaxations in fixed cells.", "The space group and the ground state are the bulk crystal's, as are the sizes of the errors in the later notes, though their warnings about the method hold for the layer too."], "caution": "Some of these results are doubtful; see the notes after them.", "structure": {"free_layer": {"layer_group_in_its_standard_setting": "p-3m1", "cell": {"a": 4.644, "b": 4.644, "gamma": 120.0}, "columns": ["element", "x", "y", "height_Å"], "atoms": [["Ac", 0.6667, 0.3333, -1.728], ["Ac", 0.3333, 0.6667, 1.728], ["Si", 0.0, 0.0, 0.0], ["I", 0.3333, 0.6667, -3.856], ["I", 0.6667, 0.3333, 3.856]], "relaxed_in": "r²SCAN+rVV10"}, "bulk_crystal": {"cell": {"a": 4.644, "c": 33.037}, "sites": [["Ac", "6c", 0, 0, 0.3856], ["Si", "3a", 0, 0, 0], ["I", "6c", 0, 0, 0.2168]], "relaxed_in": "r²SCAN+rVV10", "starting_structure": "a calculated one from the Alexandria database"}}, "values": {"exfoliation_energy_meV_per_Å2": 11.5, "exfoliation_energy_meV_per_atom": 43, "layer_band_gap_eV": 0.63, "layer_gap_is_direct": true, "layer_valence_top_at": "M", "layer_conduction_bottom_at": "M", "layer_band_gap_hse06_eV": 0.85, "layer_band_gap_with_spin_orbit_eV": 0.54, "layer_ionisation_energy_eV": 4.98, "layer_electron_affinity_eV": 4.35, "layer_magnetic_order": "none", "layer_thickness_between_outermost_nuclei_Å": 7.71, "layer_strain_when_freed_percent": 0.0, "layer_spacing_in_the_crystal_Å": 11.01, "shortest_contact_between_layers_Å": 4.26}, "ground_state": {"method": "r²SCAN+rVV10", "program": "dft", "energy_above_hull_meV_per_atom": 0, "magnetic_order": "none"}, "notes_on_the_results": {"notes": ["Where the edges lie is less sure than the gap, since other valleys may come close.", "In HSE06, by the DFT code, at the same positions and without spin–orbit coupling, the layer's gap is 0.85 eV, direct or nearly so. The crystal's gap in HSE06 is 0.83 eV.", "In the DFT code's r²SCAN+rVV10, the layer's gap is 0.54 eV with spin–orbit coupling and 0.63 eV without.", "The remaining notes are on the crystal's structure and ground state.", "The crystal's relaxation moved far from the starting structure.", "The crystal's relaxation began in space group C2/m with 5 atoms in the primitive cell, and ended within 0.03 Å of the higher symmetry of space group R-3m.", "At its size, the gap in r²SCAN+rVV10 is typically 20 to 40% too narrow, by our tests, and can be under half the real one."]}, "run_times": {"this_property": ["r²SCAN+rVV10 single point, 7 runs (5 atoms): from 21 s (196 k-points) to 50 s (49 k-points, cell with vacuum) on 4 vCPUs, summing to 4.5 min.", "r²SCAN+rVV10 relaxation in a fixed cell (5 atoms, 49 k-points, cell with vacuum, 4 steps): 1.9 min on 4 vCPUs (Intel Xeon).", "r²SCAN+rVV10 single point with band energies, 4 runs (5 atoms, 49 k-points, cell with vacuum): from 35 s (bands at 10 k-points) to 52 s (bands at 39 k-points) on 4 vCPUs, summing to 2.9 min.", "HSE06 single point with band energies, 2 runs (5 atoms): 27 s (36 k-points, bands at 2 k-points, cell with vacuum) and 27 s (72 k-points, bands at 3 k-points) on 16 vCPUs (AMD EPYC).", "r²SCAN+rVV10+SOC single point with band energies (5 atoms, 36 k-points, bands at 8 k-points, cell with vacuum): 33 s on 16 vCPUs (AMD EPYC).", "Together these used 60 vCPU-minutes."]}}